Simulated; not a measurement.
{"formula": "Rb2(HF)(BF4)F", "space_group": "Cm", "property": "spin–orbit splittings at the band edges", "method": {"name": "r²SCAN with spin–orbit coupling", "program": "dft", "known_error": "In our tests on 11 semiconductors with no atom heavier than tellurium, r²SCAN's split-off energies were typically 5% under the measured ones (in Carrier and Wei, arXiv:cond-mat/0403409), while its gaps are usually too narrow, and its spin splittings have had only one test against measurement (Sakano et al., arXiv:1205.3005)."}, "notes": ["The bands, and so the gap, were made self-consistent with spin–orbit coupling, with no atom moved.", "Coordinates of k are in the reciprocal axes of the conventional cell.", "The remaining notes are on the crystal's structure and ground state.", "The gap of a halide in r²SCAN is typically 25 to 35% too narrow, by our tests."], "structure": {"cell": {"a": 8.051, "b": 8.014, "c": 5.778, "beta": 124.82}, "sites": [["Rb", "4b", 0, 0.2377, 0], ["B", "2a", 0.4672, 0, 0.4717], ["H", "2a", 0.8924, 0, 0.4081], ["F", "2a", 0.3411, 0, 0.1723], ["F", "2a", 0.3412, 0, 0.567], ["F", "2a", 0.7998, 0, 0.1494], ["F", "2a", 0.9678, 0, 0.6304], ["F", "4b", 0.0847, 0.3558, 0.5615]], "relaxed_in": "r²SCAN", "starting_structure": "a calculated one from the Alexandria database"}, "values": {"r²SCAN_gap_without_the_coupling_eV": 7.62, "r²SCAN_gap_with_the_coupling_eV": 7.61, "valence_top_at": "near k = (0.03, 0.08, 0)", "conduction_bottom_at": "Γ", "valence_spin_splitting_meV": 9, "valence_spin_splitting_coefficient_α_eV_Å": 0.07, "conduction_spin_splitting_meV": 0, "conduction_spin_splitting_coefficient_α_eV_Å": "under 0.05"}, "ground_state": {"method": "r²SCAN", "program": "dft", "energy_above_hull_meV_per_atom": 30, "magnetic_order": "none"}, "notes_on_the_results": {"notes": ["Without the coupling, the valence edge at Γ has three levels within 135 meV. With it, the second pair of levels there lies 44 meV lower than the first, and the third 141 meV lower. The closest fit to one threefold level has a split-off energy of 35 meV. That doesn't count as a value, since unrelated levels can fit so small an energy by chance.", "Without the coupling, the conduction edge isn't a threefold level that lies clear of the other bands, so it gets no split-off energy.", "Spins at the valence edge: the band's two branches lie 8.9 meV apart. The edge lies 0.071 Å⁻¹ from Γ, where time reversal makes them meet, and 1.9 meV higher than the band there. Near Γ they part by 2αk, with a linear coefficient α of 0.07 eV Å along [0 1 0] and next to nothing across it. The spins keep mostly to one axis, roughly along [0 0 1]. Their component along it makes up 99% of their squared length, with each direction of k weighted by its splitting squared. Rashba's pattern makes up 55% of the spins' squared length, with the same weights.", "Spins at the conduction edge: the band's two branches lie within 1 meV of each other. Near Γ they have no splitting that is linear in k, or one with a coefficient under 0.05 eV Å. The fit gives about 0.010, which is too small to be resolved here."]}, "run_times": {"this_property": ["r²SCAN+SOC single point with band energies (10 atoms, 60 k-points, with a search for the band edges over many further k-points): 19 s on 16 vCPUs (Intel Xeon)."]}}